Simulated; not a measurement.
{"formula": "NaGdPd2F8", "space_group": "I422", "property": "relaxed structure and formation energy", "method": {"name": "r²SCAN", "program": "dft", "known_error": "On oxides and halides in our tests, it missed measured formation enthalpies by 0.07 eV per atom and volumes by 1% on average. Its competing phases and elements may have used any of our builds. Put on one zero, their energies agreed within 0.13 meV per atom in nine of ten, but about one magnetic run in fifty ended in another state."}, "notes": ["A learned potential took the relaxation's first steps, and DFT finished it. No distortion of lower symmetry was looked for, except any that an order of spins or orbitals brings, so the crystal may be unstable against one.", "The hull is built from a list of measured and predicted phases of these elements, in the same method. Most of those were relaxed by a learned potential and then loosely by DFT, which in a few left the potential's cell as it was.", "In our tests the cohesive energies of 22 transition metals missed by 0.4 eV per atom on average, and a compound carries its elements' errors in proportion.", "Through its 8 F, Na shares edges with 4 Gd, and corners with 8 Pd. Through its 8 F, Gd shares edges with 4 Na, and corners with 8 Pd. Through its 4 F, Pd shares corners with 4 Na and 4 Gd.", "Our list of phases has no other structure of this formula, so none was compared.", "The gap of a halide in r²SCAN is typically 25 to 35% too narrow, by our tests.", "r²SCAN can choose the wrong magnetic order, or give one to a crystal that really has none."], "caution": "Some of these results are doubtful; see the notes after them.", "values": {"formation_energy_eV_per_atom": -2.658, "energy_above_hull_meV_per_atom": 27, "cohesive_energy_eV_per_atom": 4.35, "band_gap_eV": 1.41, "gap_is_direct": true, "least_direct_gap_eV": 1.41, "density_g_per_cm3": 5.6, "volume_Å3_per_atom": 13.47, "magnetic_order": "ferromagnetic", "kind_of_order_is_decided_in_this_method": false, "net_moment_μB_per_formula_unit": 7.0, "dimensions_of_bonding": 3, "is_polar": false, "nearest_neighbours_Å": {"Pd–F": 1.99, "Gd–F": 2.32, "Na–F": 2.42}, "neighbours": {"Na": "8 F at 2.42 Å", "Gd": "8 F at 2.32 Å [GdF₈ square antiprism]", "Pd": "4 F at 1.99 Å [PdF₄ square]", "F": "1 Pd at 1.99 Å, 1 Gd at 2.32 Å and 1 Na at 2.42 Å"}, "shortest_distances_of_other_pairs_Å": {"Na–Pd": 3.82, "Gd–Pd": 3.82, "Na–Gd": 3.91, "Pd–Pd": 3.91}, "lowest_mixture_of_other_formulas": [{"formula": "PdF2", "space_group": "Pa-3", "share_of_atoms": 0.5, "formation_energy_eV_per_atom": -1.412, "structure_is_from": "the Materials Project"}, {"formula": "NaGdF4", "space_group": "P3", "share_of_atoms": 0.5, "formation_energy_eV_per_atom": -3.957, "structure_is_by_analogy": true}], "energy_above_that_mixture_meV_per_atom": 27}, "structure": {"cell": {"a": 5.535, "c": 10.557}, "sites": [["Na", "2a", 0, 0, 0], ["Gd", "2b", 0, 0, 0.5], ["Pd", "4d", 0, 0.5, 0.25], ["F", "16k", 0.1691, 0.3162, 0.6145]], "relaxed_in": "r²SCAN", "before_relaxation": {"source": "a calculated one, made by putting other elements into a structure from the Materials Project or the Crystallography Open Database and relaxing it with the learned potential PET-OMat", "space_group": "I422", "cell": {"a": 5.636, "c": 10.719}, "sites": [["Na", "2a", 0, 0, 0], ["Gd", "2b", 0, 0, 0.5], ["Pd", "4d", 0, 0.5, 0.25], ["F", "16k", 0.1648, 0.3147, 0.6152]]}}, "notes_on_the_results": {"notes": ["The lowest orders that were compared lie within 1 meV per magnetic atom of each other, so in this method the crystal would order only below about 10 K, if at all, unless other pairs of spins couple more strongly.", "The formation energy is relative to bcc Na, ferromagnetic hcp Gd, fcc Pd (ferromagnetic in r²SCAN, unlike the real metal; the moments lower that metal by about 10 meV per Pd atom) and F₂ molecules.", "The PdF₂ in the mixture lies 2 meV per atom below its usual form, which is in space group P4_2/mnm (COD 2310524).", "The magnetic order is undecided, since the lowest states are too close to rank with confidence.", "The band gap is direct, at the zone-boundary point k = (0.5, 0.5, 0). Both edges of the gap belong to the majority spin. Here k is in the reciprocal axes of the conventional cell."]}, "run_times": {"relaxation_and_ground_state": ["r²SCAN single point, 6 runs (spin-polarised): from 18 s (12 atoms, 256 k-points) to 67 s (24 atoms, 128 k-points) on 4 vCPUs, summing to 3.4 min.", "r²SCAN relaxation (12 atoms, 75 k-points, spin-polarised, 6 steps): 13 s on 4 vCPUs (Intel Xeon 6975P-C).", "r²SCAN single point, 3 runs (spin-polarised, light settings): from 19 s (12 atoms, 75 k-points) to 44 s (24 atoms, 32 k-points) on 4 vCPUs (Intel Xeon), summing to 1.7 min.", "r²SCAN single point with band energies, 2 runs (12 atoms, 256 k-points, spin-polarised): 32 s (bands at 35 k-points) and 68 s (bands at 61 k-points) on 4 vCPUs (Intel Xeon).", "r²SCAN single point with band energies (12 atoms, 256 k-points, bands at 24 k-points, spin-polarised): 34 s on 16 vCPUs (AMD EPYC).", "Together these used 37 vCPU-minutes."]}}